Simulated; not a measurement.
{"formula": "BaNiAuSn2", "space_group": "P4/nmm", "property": "Mössbauer parameters", "of": {"nucleus": "119Sn"}, "method": {"name": "r²SCAN", "program": "dft", "known_error": "In our tests its isomer shifts missed 27 measured ones by 0.12 mm/s on average, and its splittings were typically a quarter off, and too large for tin(II)."}, "notes": ["The parameters are for atoms at rest. Velocities are for the γ ray of 23.87 keV. The splitting has the sign of eQVzz, for the excited level's tabulated quadrupole moment Q of −132 mb (Stone, IAEA, INDC(NDS)-0833, 2021). A site's number counts its element's sites in the structure's order.", "The isomer shift is against CaSnO₃ or SnO₂, from the density at the nucleus by a straight line that is fitted to the measured shifts of 27 sites. How well it ranks similar crystals hasn't been tested.", "Spin–orbit coupling is left out, which can move the gradients at and beside Au and Sn. In our tests it moved some heavy elements' by next to nothing, and Bi's in Bi₂Se₃ by over half."], "values": {"sites": {"Sn1": {"isomer_shift_mm_per_s": 1.92, "quadrupole_splitting_mm_per_s": 0.75, "Vzz_1e21_V_per_m2": -9.1, "asymmetry": 0, "Vzz_axis": "along c"}, "Sn2": {"isomer_shift_mm_per_s": 2.03, "quadrupole_splitting_mm_per_s": 0.09, "Vzz_1e21_V_per_m2": -1.12, "asymmetry": 0, "Vzz_axis": "along c (towards a neighbouring Ni)"}}, "mean_isomer_shift_mm_per_s": 1.97}, "structure": {"origin_choice": 2, "cell": {"a": 4.744, "c": 10.603}, "sites": [["Ba", "2c", 0.25, 0.25, 0.2476], ["Ni", "2c", 0.25, 0.25, 0.6108], ["Au", "2a", 0.75, 0.25, 0], ["Sn", "2b", 0.75, 0.25, 0.5], ["Sn", "2c", 0.25, 0.25, 0.8546]], "relaxed_in": "r²SCAN", "starting_structure": "a calculated one from the Open Quantum Materials Database"}, "ground_state": {"method": "r²SCAN", "program": "dft", "energy_above_hull_meV_per_atom": 70, "magnetic_order": "none"}, "notes_on_the_results": {"notes": ["At Sn2, a coarser mesh of k-points changes the quadrupole splitting by 0.01 mm/s.", "By Löwdin's projections, Sn1's valence shell holds 1.44 s and 2.80 p electrons, of which the p orbital along the axis of Vzz holds 1.03 electrons, and the two across it 0.89 each on average; Sn2's valence shell holds 1.48 s and 2.91 p electrons, of which the p orbital along the axis of Vzz holds 0.96 electrons, and the two across it 0.98 each on average. These counts move charge from anions to cations, so they compare only between sites with like neighbours, and to about 0.03 electron. In our tests an imbalance of under 0.2 electron followed the gradient poorly. In a few test crystals an s electron was worth about +3.6 mm/s of shift, and a p electron −0.4."]}, "run_times": {"this_property": ["r²SCAN single point with electric field gradients (10 atoms, 1,620 k-points): 23 s on 16 vCPUs (AMD EPYC).", "r²SCAN single point with electric field gradients (10 atoms, 768 k-points): 43 s on 4 vCPUs (AMD EPYC).", "r²SCAN single point (10 atoms, 384 k-points): 40 s on 4 vCPUs (AMD EPYC).", "Together these used 12 vCPU-minutes."]}}